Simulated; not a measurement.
{"formula": "Ca12Ag6Sn", "space_group": "Im-3", "property": "electric field gradients and quadrupole couplings", "method": {"name": "r²SCAN", "program": "dft", "known_error": "In our tests on 74 crystals, 83 quadrupole couplings of various elements lay typically 10% from the measured ones, and within 25% four times in five, though small ones can be far off."}, "notes": ["The gradients are for atoms at rest. Vzz is the tensor's principal value of largest size. A coupling is the size of eQVzz/h, for the isotope's tabulated quadrupole moment Q (Stone, IAEA, INDC(NDS)-0833, 2021).", "Spin–orbit coupling is left out, which can move the gradients at and beside Sn. In our tests it moved some heavy elements' by next to nothing, and Bi's in Bi₂Se₃ by over half."], "caution": "Some of these results are doubtful; see the notes after them.", "values": {"sites": {"Ca": {"Vzz_1e21_V_per_m2": 1.1, "asymmetry": 0.12, "Vzz_axis": "along ⟨100⟩", "isotope": "43Ca", "quadrupole_coupling_size_MHz": 1.09, "highest_NQR_line_MHz": 0.233}, "Ag": {"Vzz_1e21_V_per_m2": 8.5, "asymmetry": 0.62}, "Sn": {"Vzz_1e21_V_per_m2": 0.0}}}, "structure": {"cell": {"a": 10.485}, "sites": [["Ca", "24g", 0, 0.1823, 0.2912], ["Ag", "12e", 0.1296, 0, 0.5], ["Sn", "2a", 0, 0, 0]], "relaxed_in": "r²SCAN", "starting_structure": "a calculated one from the Alexandria database"}, "ground_state": {"method": "r²SCAN", "program": "dft", "energy_above_hull_meV_per_atom": 55, "magnetic_order": "none"}, "notes_on_the_results": {"notes": ["Among the atoms of Ca, Vzz lies along 3 different directions.", "At Ag, a coarser mesh of k-points may change the gradient by up to a quarter, or by 0.04 × 10²¹ V/m² where it is small."]}, "run_times": {"this_property": ["r²SCAN single point with electric field gradients, 2 runs (19 atoms): 17 s (7×7×7 k-mesh) and 18 s (6×6×6 k-mesh) on 16 vCPUs (Intel Xeon)."]}}